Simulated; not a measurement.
{"formula": "Mn7F18", "space_group": "P-1", "property": "band gap", "method": {"name": "HSE06, without phonons or spin–orbit coupling", "program": "dft", "known_error": "In our tests on 44 magnetic insulators of 3d metals, HSE06 missed the measured gap, mostly an edge of absorption, by 0.7 eV on average, and was usually too wide."}, "notes": ["The least direct gap is taken within one spin.", "HSE06 can hold up moments and open a false gap in a compound that is really a metal, as many with one d electron or a mixed valence are.", "Coordinates of k are in the reciprocal axes of the conventional cell.", "The remaining notes are on the crystal's structure and ground state.", "r²SCAN+U can choose the wrong magnetic order, or give one to a crystal that really has none."], "values": {"band_gap_eV": 0.6, "gap_type": "indirect", "valence_top_at": "zone-boundary point k = (0.5, −0.5, 0)", "conduction_bottom_at": "zone-boundary point k = (0, 0.5, 0)", "least_direct_gap_eV": 0.74, "least_direct_gap_at": "zone-boundary point k = (−0.5, 0.5, 0.5)", "sizes_of_the_largest_moments_within_atomic_spheres_μB": {"Mn": 4.16}}, "structure": {"cell": {"a": 7.083, "b": 7.427, "c": 7.994, "alpha": 93.86, "beta": 95.03, "gamma": 115.08}, "sites": [["Mn", "1a", 0, 0, 0], ["Mn", "2i", 0.1699, 0.3757, 0.7009], ["Mn", "2i", 0.2018, 0.8816, 0.6868], ["Mn", "2i", 0.3952, 0.2855, 0.3828], ["F", "2i", 0.0737, 0.2428, 0.9136], ["F", "2i", 0.0805, 0.7784, 0.4358], ["F", "2i", 0.1087, 0.1417, 0.2616], ["F", "2i", 0.0984, 0.5867, 0.7344], ["F", "2i", 0.2442, -0.0051, 0.9389], ["F", "2i", 0.2665, 0.1776, 0.6209], ["F", "2i", 0.3295, 0.5078, 0.4753], ["F", "2i", 0.4411, 0.5393, 0.7997], ["F", "2i", 0.4914, 0.9017, 0.6603]], "relaxed_in": "r²SCAN+U (U = 1.7 eV on Mn)", "starting_structure": "a calculated one from the Materials Project"}, "ground_state": {"method": "r²SCAN+U", "program": "dft", "energy_above_hull_meV_per_atom": 48, "band_gap_eV": 0.12, "magnetic_order": "ferromagnetic"}, "notes_on_the_results": {"notes": ["Both edges belong to the majority spin."]}, "run_times": {"this_property": ["HSE06 single point with band energies, 3 runs (25 atoms, 3×3×3 k-mesh, spin-polarised): from 79 s to 86 s (both of those: bands at 9 k-points) on 16 vCPUs (AMD EPYC), summing to 4.1 min.", "PBEsol+U single point, 2 runs (25 atoms, 8 k-points, spin-polarised): 13 to 16 s each on 4 vCPUs (AMD EPYC).", "PBEsol+U search for the lowest filling of the orbitals (25 atoms, 8 k-points, spin-polarised, light settings): 30 s on 4 vCPUs (AMD EPYC).", "Together these used 70 vCPU-minutes."]}}